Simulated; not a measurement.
{"formula": "IrSn", "space_group": "P6_3/mmc", "property": "surface energy and work function", "of": {"face": "(1 0 -1 1)", "terminations": ["Sn, with Ir at 0.25 Å beneath it as cut", "Ir, with Sn at 1.23 Å beneath it as cut"]}, "method": {"name": "r²SCAN on a slab", "program": "dft", "known_error": "In our r²SCAN tests, work functions were 0.2 eV too low on average and up to 0.7 (37 faces of 16 crystals), and five elements' mean surface energies within 21% of measurement; compounds' are untested."}, "notes": ["The surface stress is rough: in our test on one face of a metal, it went from 0.8 to 1.9 N/m with the mesh and the thickness.", "The cut breaks 19.0 Ir–Sn (2.70 Å) and 3.8 Ir–Ir (2.82 Å) bonds per nm², for the two new faces together.", "The slab's two sides differ, so its energy and stress are their means, and any pair of numbers is in the order of the terminations.", "The slab is bare and stoichiometric. A learned potential (PET-OMat) chose its cut and starting positions, from which r²SCAN relaxed it, with its middle held. A reconstruction may have been missed, and no other thickness was tried.", "The values leave out spin–orbit coupling."], "values": {"mean_surface_energy_J_per_m2": 1.66, "work_function_eV": [4.44, 4.68], "mean_tensile_surface_stress_averaged_over_directions_N_per_m": 0.7, "outer_atoms_move_out_from_slab_middle_A": [{"Sn": -0.14}, {"Ir": -0.17}]}, "structure": {"cell": {"a": 3.989, "c": 5.634}, "sites": [["Ir", "2a", 0, 0, 0], ["Sn", "2c", "1/3", "2/3", 0.25]], "relaxed_in": "r²SCAN", "starting_structure": "a measured one from the Crystallography Open Database", "slab": {"atoms": 20, "thickness_A": 14.7, "surface_cell": {"a": 3.99, "b": 6.9, "gamma": 73.2}}}, "ground_state": {"method": "r²SCAN", "program": "dft", "energy_above_hull_meV_per_atom": 0, "magnetic_order": "none"}, "notes_on_the_results": {"notes": ["Another cut of this face gives 1.62 J/m²."]}, "run_times": {"this_property": ["The learned potential PET-OMat, first guess at the structure, which DFT may not use (4 atoms): 9 s on 4 vCPUs (AMD EPYC).", "The learned potential PET-OMat, screening and relaxations of candidate slabs, 3 runs (at most 112 atoms): from 22 s (1 face) to 1.8 min (13 faces) on 16 vCPUs (AMD EPYC), summing to 2.9 min.", "r²SCAN relaxation in a fixed cell, 5 runs (cell with vacuum): from 47 s (12 atoms, 100 k-points, 5 steps) to 14 min (40 atoms, 30 k-points, 7 steps) on 16 vCPUs, summing to 28 min.", "r²SCAN single point, 6 runs: from 21 s (8 atoms, 1,344 k-points) to 3.9 min (40 atoms, 56 k-points, cell with vacuum) on 16 vCPUs (AMD EPYC), summing to 9.3 min.", "r²SCAN single point, 4 runs: from 24 s (4 atoms, 2,352 k-points) to 2.3 min (4 atoms, 2,576 k-points) on 4 vCPUs, summing to 4.5 min.", "Together these used 11 vCPU-hours.", "These runs were for 5 cuts of its faces together."]}}